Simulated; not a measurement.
{"formula": "La3FeSiS7", "space_group": "P6_3", "property": "surface energy and band edges", "of": {"face": "(0 0 0 1)", "terminations": ["Si, with 4 S at 0.81 Å beneath it as cut", "3 La, with 3 S at 0.14 Å beneath it as cut"]}, "method": {"name": "r²SCAN on a slab", "program": "dft"}, "notes": ["Those differ slightly, which adds to the error of any difference between the runs, and can by itself fail a check.", "The cut breaks 13.1 La–S (2.97 to 3.24 Å), 3.3 Fe–S (2.65 Å) and 1.1 Si–S (2.10 Å) bonds per nm², besides 1.1 Fe–Fe (2.92 Å) contacts, for the two new faces together.", "The slab's two sides differ, so its energy and stress are their means, and any pair of numbers is in the order of the terminations.", "The slab is bare and stoichiometric. A learned potential (PET-OMat) chose its cut.", "The remaining notes are on the crystal's structure and ground state.", "r²SCAN can choose the wrong magnetic order, or give one to a crystal that really has none."], "caution": "Some of these results are doubtful; see the notes after them.", "values": {"mean_surface_energy_J_per_m2": null, "ionisation_energy_eV": null, "electron_affinity_eV": null}, "structure": {"cell": {"a": 10.297, "c": 5.836}, "sites": [["La", "6c", 0.1264, 0.3563, 0], ["Fe", "2a", 0, 0, 0.2406], ["Si", "2b", "1/3", "2/3", 0.5826], ["S", "2b", "1/3", "2/3", 0.2226], ["S", "6c", 0.0841, 0.2376, 0.4753], ["S", "6c", 0.1144, 0.5883, 0.7199]], "relaxed_in": "r²SCAN", "starting_structure": "a calculated one from the Materials Project", "slab": {"atoms": 72, "thickness_A": 17.5, "surface_cell": {"a": 10.3, "b": 10.3, "gamma": 120.0}}}, "ground_state": {"method": "r²SCAN", "program": "dft", "energy_above_hull_meV_per_atom": 44, "magnetic_order": "antiferromagnetic"}, "notes_on_the_results": {"notes": ["As cut, the slab has an electric field inside, from a polar cut or from charge that passes between its sides, and it wasn't relaxed. Another termination of this face needn't have one. Such a field tilts a slab's levels, and makes its energy depend on its thickness. So its figures are unreliable, and none is given as a value.", "The remaining notes are on the crystal's structure and ground state.", "Started from a learned potential's guess instead, DFT relaxes the crystal into another form, with space group P1 and 22.71 Å³ per atom, which is 7 meV per atom lower, and which the energy above the hull doesn't count.", "Without a U, the gap in r²SCAN of a compound with moments on an open d shell can be several times too narrow."], "on_the_method": {"known_error": "None applies, since it gives no value."}}, "run_times": {"this_property": ["The learned potential PET-OMat, first guess at the structure, which DFT may not use (24 atoms): 11 s on 4 vCPUs (AMD EPYC).", "The learned potential PET-OMat, screening and relaxations of candidate slabs, 5 runs: from 79 s (at most 96 atoms, 1 face) to 7.7 min (at most 96 atoms, 12 faces) on 16 vCPUs, summing to 18 min.", "r²SCAN relaxation in a fixed cell, 9 runs (spin-polarised, cell with vacuum): from 1.9 min (48 atoms, 8 k-points, 8 steps) to 17 min (72 atoms, 16 k-points, 5 steps) on 16 vCPUs, summing to 59 min.", "r²SCAN relaxation in a fixed cell (120 atoms, 16 k-points, spin-polarised, cell with vacuum, 7 steps): 23 min on 32 vCPUs (Intel Xeon).", "r²SCAN single point, 20 runs (spin-polarised): from 30 s (48 atoms, 3 k-points, cell with vacuum) to 28 min (120 atoms, 9 k-points, cell with vacuum) on 16 vCPUs, summing to 95 min.", "r²SCAN single point, 3 runs (spin-polarised, cell with vacuum): from 10 min (72 atoms, 40 k-points) to 54 min (120 atoms, 30 k-points) on 32 vCPUs (Intel Xeon), summing to 92 min.", "r²SCAN single point with band energies, 3 runs (spin-polarised): from 31 s (24 atoms, 45 k-points, bands at 1 k-point) to 11 min (72 atoms, 10 k-points, bands at 22 k-points, cell with vacuum) on 16 vCPUs, summing to 16 min.", "r²SCAN single point with band energies (24 atoms, 16 k-points, bands at 1 k-point, spin-polarised): 42 s on 4 vCPUs (Intel Xeon).", "r²SCAN single point with band energies (72 atoms, 40 k-points, bands at 22 k-points, spin-polarised, cell with vacuum): 15 min on 32 vCPUs (Intel Xeon).", "HSE06 single point with band energies (24 atoms, 16 k-points, bands at 1 k-point, spin-polarised): 2.1 min on 16 vCPUs (AMD EPYC).", "PBEsol+U single point, 2 runs (24 atoms, 12 k-points, spin-polarised): 23 to 24 s each on 4 vCPUs (AMD EPYC).", "PBEsol+U search for the lowest filling of the orbitals (24 atoms, 12 k-points, spin-polarised, light settings): 2.6 min on 4 vCPUs (AMD EPYC).", "HSE06 single point with band energies (24 atoms, 16 k-points, bands at 1 k-point, spin-polarised): 3.9 min on 32 vCPUs (AMD EPYC).", "HSE06 single point, 2 runs (48 atoms, spin-polarised, cell with vacuum): 5.0 min (6 k-points) and 13 min (3 k-points) on 16 vCPUs.", "HSE06 single point, 2 runs (spin-polarised, cell with vacuum): 11 min (48 atoms, 8 k-points) and 23 min (72 atoms, 4 k-points) on 32 vCPUs.", "r²SCAN single point, 3 runs (72 atoms, spin-polarised, cell with vacuum): from 17 min (9 k-points) to 35 min (36 k-points) on 16 vCPUs (Intel Xeon), summing to 86 min.", "r²SCAN single point (72 atoms, 9 k-points, spin-polarised, cell with vacuum): 43 min on 32 vCPUs (Intel Xeon).", "r²SCAN single point, with its SCF unconverged (72 atoms, 9 k-points, spin-polarised, cell with vacuum): 10 min on 16 vCPUs (AMD EPYC).", "r²SCAN relaxation in a fixed cell (72 atoms, 21 k-points, spin-polarised, cell with vacuum, 6 steps): 2.4 h on 16 vCPUs (AMD EPYC).", "Together these used 232 vCPU-hours.", "These runs were for 8 cuts of its faces together."]}}